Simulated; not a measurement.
{"material": "Hf0.25Zr0.75O2 with Sr on 6.25% of the cation sites and compensating vacancies on 3.12% of the O sites, stress-free", "wanted": "its permittivity, stiffness and piezoelectric constants", "series": ["Fluorite oxides with 2 Sr on cation sites and 2 anion vacancies, in a cell of 32 formula units, stress-free: the host changes", "Hf0.25Zr0.75O2 with n Sr on cation sites and n anion vacancies, in a cell of 32 formula units, stress-free: the number n changes", "Hf0.25Zr0.75O2 with 2 X on cation sites and 2 anion vacancies, in a cell of 32 formula units, stress-free: the element X changes"], "method": "Plane-wave PAW DFT in our DFT code, at 0 K, in a neutral periodic cell of 32 formula units, Zr23Hf7Sr2O62, with a smooth cutoff centred at 570 eV (510 in HSE06). Structures were searched with the learned potential PET-MAD, and relaxed on the forces of r²SCAN+rVV10. The cations are in one fixed quasi-random arrangement. Vacancies and guest anions are on the lowest sites that a search of each stress-free phase found. The search for the tetragonal phase leans against forms in which Hf and Zr lose their eighth bond, so such a form can lie lower. The cell's edges are relaxed and its angles held, but for the monoclinic one. Values in r²SCAN, PBEsol, LDA and HSE06 are each relaxed again in that functional, on its own lattice. Gaps are between the last filled and the first empty level on four k-points that include Γ, after a search for lower electronic states. Optical permittivities and Born charges are by perturbation theory, on k-points that our DFT code refines. The ions' harmonic response, the stiffness and the Berry phases are by finite differences on the k-point (¼, ¼, ¼), and in HSE06 on those four points.", "definitions": "Permittivities are relative and at fixed strain, stiffnesses are at fixed field, and piezoelectric constants are the proper ones. All are those of one domain, with no part from moving walls, hopping defects or a change of phase. Axes 1, 2 and 3 are x, y and z, which lie along or near each cell's a, b and c. In the polar phase a is the long axis, and c points along the polarisation as counted from the fluorite structure. The tetragonal phase has a cell like the fluorite's, and its fourfold axis is that of its largest shift, which is usually a. d33f is along c, with the plane across it clamped. A mean is a third of the trace. The effective polar frequency is that at which one vibration with all the Born charges' strength would give the ions' part of the permittivity. The shifts are means along axis 3, for a field or a strain along it, and linearity is tested only there. Coordinations are Hoppe's effective ones.", "known_errors": ["Mean errors of r²SCAN+rVV10 against measurements at room temperature, with marks that were set beforehand: monoclinic and polar fluorites' static permittivity, 17% on 4 values (mark 25%); bulk yttria-stabilised zirconia's static permittivity, 21% on 4 values (mark 20%) and 44% on 1 change with doping, which misses; doped tetragonal and cubic films' static permittivity, 41% on 6 values (mark 25%), which misses; yttria-stabilised zirconia's optical permittivity, 9% on 1 value (mark 10%).", "For HfO2 and its alloys alone, the sizes were off by these amounts: static permittivity −31 to +145% (8 values).", "For ZrO2 and its alloys alone, the sizes were off by these amounts: static permittivity −11 to +27% (6 values); optical permittivity +9% (1 value).", "Laboratories differ by up to about half on these permittivities. Stiffnesses, piezoelectric constants, strained films and uncompensated vacancies weren't checked against measurements.", "Against denser k-meshes, in one or two doped cells, the semilocal permittivities, stiffnesses and e33 moved by 0.2% at most, and the shears' e by under 2%, but the one k-point splits tetragonal HfO2's two equal principal values by up to 6%.", "In 16 polar cells VASP, along our DFT code's patterns of shifts, differed on average by 2.9% in the ions' part of ε33, 3.7% in e33 and 0.6% in C33.", "In 3 doped hafnias, the standard deviation between two or three quasi-random arrangements was 0 to 2% in the monoclinic phase's mean static permittivity, 1 to 5% in the polar one's, 18 to 39% in the tetragonal one's and 7 to 43% in e33.", "In 5 doped zirconias, the standard deviation between two or three quasi-random arrangements was 0 to 1% in the monoclinic phase's mean static permittivity, 1 to 10% in the polar one's, 2 to 7% in the tetragonal one's and 3 to 32% in e33."], "doubts": ["Some of these results are doubtful; see the notes after them."], "phases": {"polar orthorhombic (Pca2₁)": {"mean_static_permittivity": {"r²SCAN+rVV10": 24.4, "r²SCAN": 25.4, "PBEsol": 25.7, "LDA": 24.1, "HSE06": 24.7}, "static_permittivity_11_22_33": {"r²SCAN+rVV10": [21.7, 24.5, 27.1], "r²SCAN": [22.7, 25.6, 27.9], "PBEsol": [22.9, 26.4, 27.9], "LDA": [21.2, 24.6, 26.6], "HSE06": [22.3, 24.7, 27.1]}, "mean_optical_permittivity": {"r²SCAN+rVV10": 4.85, "r²SCAN": 4.83, "PBEsol": 5.28, "LDA": 5.28, "HSE06": 4.5}, "e33_C_per_m2": {"r²SCAN+rVV10": -1.55, "r²SCAN": -1.35, "PBEsol": -1.41, "LDA": -1.67, "HSE06": -1.25}, "e31_C_per_m2": {"r²SCAN+rVV10": -1.25, "r²SCAN": -1.46, "PBEsol": -1.15, "LDA": -0.79, "HSE06": -1.51}, "e32_C_per_m2": {"r²SCAN+rVV10": -1.98, "r²SCAN": -1.97, "PBEsol": -1.83, "LDA": -1.83, "HSE06": -1.89}, "e15_C_per_m2": {"r²SCAN+rVV10": -0.29, "r²SCAN": -0.41, "PBEsol": -0.28, "LDA": -0.15, "HSE06": -0.48}, "e24_C_per_m2": {"r²SCAN+rVV10": 0.54, "r²SCAN": 0.53, "PBEsol": 0.58, "LDA": 0.61, "HSE06": 0.44}, "d33_pm_per_V": {"r²SCAN+rVV10": -2.8, "r²SCAN": -1.9, "PBEsol": -2.5, "LDA": -3.7, "HSE06": -1.6}, "d31_pm_per_V": {"r²SCAN+rVV10": -0.9, "r²SCAN": -2.2, "PBEsol": -0.9, "LDA": 0.9, "HSE06": -2.7}, "d32_pm_per_V": {"r²SCAN+rVV10": -4.6, "r²SCAN": -4.4, "PBEsol": -4.4, "LDA": -4.5, "HSE06": -4.0}, "d15_pm_per_V": {"r²SCAN+rVV10": -4.0, "r²SCAN": -6.2, "PBEsol": -4.1, "LDA": -1.9, "HSE06": -7.6}, "d24_pm_per_V": {"r²SCAN+rVV10": 6.3, "r²SCAN": 6.3, "PBEsol": 7.3, "LDA": 7.2, "HSE06": 5.1}, "d33f_pm_per_V": {"r²SCAN+rVV10": -4.57, "r²SCAN": -3.98, "PBEsol": -4.28, "LDA": -4.88, "HSE06": -3.57}, "C11_C22_C33_GPa": {"r²SCAN+rVV10": [348, 339, 344], "r²SCAN": [329, 339, 348], "PBEsol": [334, 331, 336], "LDA": [366, 347, 347], "HSE06": [324, 352, 361]}, "C23_C13_C12_GPa": {"r²SCAN+rVV10": [112, 109, 135], "r²SCAN": [112, 102, 126], "PBEsol": [113, 110, 133], "LDA": [119, 126, 152], "HSE06": [115, 99, 124]}, "C44_C55_C66_GPa": {"r²SCAN+rVV10": [84, 75, 102], "r²SCAN": [82, 69, 97], "PBEsol": [78, 70, 97], "LDA": [83, 78, 105], "HSE06": [84, 66, 96]}, "Hill_bulk_and_shear_moduli_GPa": {"r²SCAN+rVV10": [193, 96], "r²SCAN": [188, 92], "PBEsol": [190, 90], "LDA": [205, 96], "HSE06": [190, 93]}, "gap_eV": {"r²SCAN+rVV10": 3.96, "r²SCAN": 4.01, "PBEsol": 3.51, "LDA": 3.48, "HSE06": 5.12}, "lattice_constants_A": {"r²SCAN+rVV10": [5.285, 5.055, 5.124], "r²SCAN": [5.301, 5.068, 5.14], "PBEsol": [5.273, 5.048, 5.115], "LDA": [5.227, 5.011, 5.073], "HSE06": [5.287, 5.06, 5.129]}, "what_explains_them_in_r²SCAN+rVV10": {"volume_per_cation_site_A3": 34.22, "density_g_per_cm3": 6.845, "by_element": {"Sr": {"coordination": 6.2, "bond_A": 2.456, "bader_charge_e": 1.6, "mean_born_charge_e": 2.64, "shift_against_O_pm_per_MV_per_cm": 0.83, "shift_against_O_pm_per_percent_of_strain": -2.13}, "Zr": {"coordination": 6.5, "bond_A": 2.139, "bader_charge_e": 2.68, "mean_born_charge_e": 5.29, "shift_against_O_pm_per_MV_per_cm": 1.0, "shift_against_O_pm_per_percent_of_strain": -1.15}, "Hf": {"coordination": 6.6, "bond_A": 2.125, "bader_charge_e": 2.72, "mean_born_charge_e": 5.22, "shift_against_O_pm_per_MV_per_cm": 0.92, "shift_against_O_pm_per_percent_of_strain": -1.06}, "O": {"coordination": 3.3, "bond_A": 2.138, "bader_charge_e": -1.35, "mean_born_charge_e": -2.64}}, "anions'_mean_polar_shift_A": 0.279, "vacancies'_and_guest_anions'_sites": [{"what": "anion vacancy", "bonded_sites": ["Hf", "Sr", "Zr"], "nearest_dopant_A": 2.0, "nearest_vacancy_A": 7.0}, {"what": "anion vacancy", "bonded_sites": ["Sr", "Zr", "Zr"], "nearest_dopant_A": 2.0, "nearest_vacancy_A": 7.0}], "effective_polar_frequency_per_cm": 295, "ions'_part_of_the_permittivity_33": {"linear": 22.3, "between fields of ±1 MV/cm": 22.3}, "with_the_ions_clamped": {"e33_C_per_m2": 0.55, "C33_GPa": 405}, "ions'_part_of_e33_C_per_m2": {"linear": -2.09, "between strains of ±0.5%": -2.09}}}, "tetragonal (P4₂/nmc)": {"mean_static_permittivity": {"r²SCAN+rVV10": 32.2, "r²SCAN": 32.7, "PBEsol": 34.2, "LDA": 34.9, "HSE06": 30.7}, "static_permittivity's_principal_values": {"r²SCAN+rVV10": [27.2, 29.5, 40.0], "r²SCAN": [27.7, 31.2, 39.4], "PBEsol": [28.6, 31.5, 42.6], "LDA": [28.1, 29.0, 47.5], "HSE06": [26.3, 29.6, 36.2]}, "mean_optical_permittivity": {"r²SCAN+rVV10": 4.9, "r²SCAN": 4.88, "PBEsol": 5.34, "LDA": 5.34, "HSE06": 4.55}, "Hill_bulk_and_shear_moduli_GPa": {"r²SCAN+rVV10": [205, 88]}, "gap_eV": {"r²SCAN+rVV10": 4.46, "r²SCAN": 4.45, "PBEsol": 3.93, "LDA": 3.96, "HSE06": 5.63}, "lattice_constants_A": {"r²SCAN+rVV10": [5.152, 5.125, 5.133], "r²SCAN": [5.168, 5.137, 5.147], "PBEsol": [5.14, 5.115, 5.124], "LDA": [5.093, 5.074, 5.08], "HSE06": [5.153, 5.124, 5.135]}, "share_of_Hf_and_Zr_with_eight_bonds_of_those_that_vacancies_allow": {"r²SCAN+rVV10": 0.49, "r²SCAN": 0.44, "PBEsol": 0.44, "LDA": 0.53, "HSE06": 0.44}, "note": "In r²SCAN+rVV10 it's nearer to the cubic phase than to the tetragonal one.", "what_explains_them_in_r²SCAN+rVV10": {"volume_per_cation_site_A3": 33.88, "density_g_per_cm3": 6.914, "by_element": {"Sr": {"coordination": 8.1, "bond_A": 2.53, "bader_charge_e": 1.61, "mean_born_charge_e": 2.56, "shift_against_O_pm_per_MV_per_cm": 1.38}, "Zr": {"coordination": 6.8, "bond_A": 2.154, "bader_charge_e": 2.69, "mean_born_charge_e": 5.4, "shift_against_O_pm_per_MV_per_cm": 1.42}, "Hf": {"coordination": 6.5, "bond_A": 2.127, "bader_charge_e": 2.72, "mean_born_charge_e": 5.27, "shift_against_O_pm_per_MV_per_cm": 1.07}, "O": {"coordination": 3.4, "bond_A": 2.153, "bader_charge_e": -1.36, "mean_born_charge_e": -2.68}}, "largest_shear_stress_that_the_held_shape_leaves_GPa": 1.2, "anions'_mean_tetragonal_shift_along_a_b_c_A": [0.11, 0.04, 0.07], "vacancies'_and_guest_anions'_sites": [{"what": "anion vacancy", "bonded_sites": ["Hf", "Zr", "Zr", "Zr"], "nearest_dopant_A": 4.3, "nearest_vacancy_A": 5.8}, {"what": "anion vacancy", "bonded_sites": ["Hf", "Hf", "Hf", "Sr"], "nearest_dopant_A": 2.2, "nearest_vacancy_A": 5.8}], "effective_polar_frequency_per_cm": 253, "ions'_part_of_the_permittivity_33": {"linear": 32.5, "between fields of ±1 MV/cm": 33.1}}}, "monoclinic (P2₁/c)": {"mean_static_permittivity": {"r²SCAN+rVV10": 19.2, "r²SCAN": 19.7, "PBEsol": 20.2, "LDA": 18.9, "HSE06": 19.1}, "static_permittivity's_principal_values": {"r²SCAN+rVV10": [16.0, 20.4, 21.3], "r²SCAN": [16.5, 21.0, 21.7], "PBEsol": [16.8, 21.4, 22.4], "LDA": [15.7, 20.0, 21.1], "HSE06": [16.3, 20.2, 20.8]}, "mean_optical_permittivity": {"r²SCAN+rVV10": 4.71, "r²SCAN": 4.67, "PBEsol": 5.1, "LDA": 5.1, "HSE06": 4.35}, "Hill_bulk_and_shear_moduli_GPa": {"r²SCAN+rVV10": [158, 87]}, "gap_eV": {"r²SCAN+rVV10": 4.1, "r²SCAN": 4.14, "PBEsol": 3.63, "LDA": 3.59, "HSE06": 5.27}, "lattice_constants_A": {"r²SCAN+rVV10": [5.294, 5.122, 5.257], "r²SCAN": [5.33, 5.149, 5.257], "PBEsol": [5.301, 5.127, 5.241], "LDA": [5.245, 5.081, 5.207], "HSE06": [5.33, 5.152, 5.235]}, "what_explains_them_in_r²SCAN+rVV10": {"angles_deg": [90.0, 90.0, 98.7], "volume_per_cation_site_A3": 35.23, "density_g_per_cm3": 6.65, "by_element": {"Sr": {"coordination": 5.7, "bond_A": 2.415, "bader_charge_e": 1.6, "mean_born_charge_e": 2.68, "shift_against_O_pm_per_MV_per_cm": 0.67}, "Zr": {"coordination": 6.5, "bond_A": 2.135, "bader_charge_e": 2.67, "mean_born_charge_e": 5.2, "shift_against_O_pm_per_MV_per_cm": 0.6}, "Hf": {"coordination": 6.7, "bond_A": 2.129, "bader_charge_e": 2.72, "mean_born_charge_e": 5.2, "shift_against_O_pm_per_MV_per_cm": 0.54}, "O": {"coordination": 3.3, "bond_A": 2.138, "bader_charge_e": -1.35, "mean_born_charge_e": -2.6}}, "largest_shear_stress_that_the_held_shape_leaves_GPa": 0.3, "vacancies'_and_guest_anions'_sites": [{"what": "anion vacancy", "bonded_sites": ["Sr", "Zr", "Zr"], "nearest_dopant_A": 2.1, "nearest_vacancy_A": 7.5}, {"what": "anion vacancy", "bonded_sites": ["Sr", "Zr", "Zr"], "nearest_dopant_A": 2.1, "nearest_vacancy_A": 7.5}], "effective_polar_frequency_per_cm": 336, "ions'_part_of_the_permittivity_33": {"linear": 15.6, "between fields of ±1 MV/cm": 15.6}}}}, "changes": {"from": "Hf0.25Zr0.75O2, stress-free", "the polar phase's mean static permittivity": {"r²SCAN+rVV10": 0.5, "r²SCAN": 0.7, "PBEsol": 0.4, "LDA": 0.5, "HSE06": 1.0, "methods_agree_on_the_sign": "yes"}, "the polar phase's e33, in C/m²": {"r²SCAN+rVV10": 0.04, "r²SCAN": 0.08, "PBEsol": 0.09, "LDA": 0.02, "HSE06": 0.13, "methods_agree_on_the_sign": "yes"}, "the polar phase's d33 with its plane clamped, in pm/V": {"r²SCAN+rVV10": -0.42, "r²SCAN": -0.29, "PBEsol": -0.23, "LDA": -0.43, "HSE06": -0.14, "methods_agree_on_the_sign": "yes"}, "the tetragonal phase's mean static permittivity": {"r²SCAN+rVV10": -21.3, "r²SCAN": -32.5, "PBEsol": -22.4, "LDA": -7.9, "HSE06": -26.2, "methods_agree_on_the_sign": "yes"}, "the monoclinic phase's mean static permittivity": {"r²SCAN+rVV10": 0.1, "r²SCAN": 0.2, "PBEsol": 0.2, "LDA": -0.1, "HSE06": 0.4, "methods_agree_on_the_sign": "too close to tell"}}, "r²SCAN+rVV10_structure_of_the_polar_phase": {"cell_A": [[10.57, 0.0, 0.0], [0.0, 10.111, 0.0], [0.0, 0.0, 10.248]], "fractional_positions": {"Sr": "0.9991 0.0116 0.9985; 0.7499 0.5100 0.7531", "Zr": "0.9823 0.9888 0.5030; 0.0175 0.7546 0.7525; 0.9868 0.4827 0.9966; 0.9808 0.4925 0.5015; 0.0097 0.2601 0.7438; 0.0103 0.2669 0.2684; 0.7663 0.9835 0.7454; 0.7670 0.9940 0.2538; 0.7442 0.7666 0.0192; 0.7349 0.7608 0.4944; 0.7662 0.4912 0.2495; 0.7323 0.2549 0.0008; 0.4854 0.9863 0.9976; 0.4817 0.9914 0.4974; 0.4867 0.4867 0.5026; 0.5166 0.2541 0.7492; 0.5158 0.2567 0.2510; 0.2572 0.9885 0.7545; 0.2312 0.7570 0.4988; 0.2649 0.4892 0.7444; 0.2680 0.4904 0.2474; 0.2534 0.2620 0.9886; 0.2351 0.2543 0.4968", "Hf": "0.0195 0.7556 0.2485; 0.7309 0.2570 0.5019; 0.4995 0.7645 0.7398; 0.5153 0.7570 0.2482; 0.4912 0.4913 0.0034; 0.2644 0.9868 0.2519; 0.2360 0.7538 0.0002", "O": "0.8559 0.8394 0.8687; 0.8817 0.8462 0.6231; 0.8695 0.8551 0.3756; 0.8797 0.8442 0.1344; 0.9512 0.5867 0.8251; 0.8215 0.5935 0.5417; 0.9370 0.5838 0.3079; 0.8123 0.5813 0.0531; 0.8794 0.3299 0.8848; 0.8815 0.3505 0.6196; 0.8640 0.3535 0.3777; 0.8871 0.3529 0.1311; 0.9305 0.0811 0.7776; 0.8081 0.0796 0.5525; 0.9380 0.0880 0.3113; 0.8055 0.0943 0.0813; 0.6131 0.8606 0.8755; 0.6266 0.8893 0.6258; 0.6124 0.8908 0.3748; 0.6320 0.8977 0.1280; 0.5783 0.6497 0.5867; 0.6835 0.6622 0.3128; 0.5726 0.6568 0.0736; 0.6076 0.3761 0.8840; 0.6224 0.3802 0.6193; 0.6183 0.3947 0.3743; 0.6354 0.3908 0.1272; 0.6747 0.1404 0.8283; 0.5666 0.1501 0.5738; 0.6791 0.1589 0.3241; 0.5548 0.1550 0.0741; 0.3647 0.8549 0.8729; 0.3766 0.8579 0.6221; 0.3653 0.8516 0.3722; 0.3878 0.8549 0.1218; 0.4647 0.5916 0.8251; 0.3266 0.5952 0.5752; 0.4332 0.5891 0.3197; 0.3208 0.5855 0.0693; 0.3698 0.3631 0.8693; 0.3815 0.3520 0.6220; 0.3662 0.3557 0.3721; 0.3884 0.3557 0.1223; 0.4207 0.0940 0.8289; 0.3135 0.0906 0.5756; 0.4281 0.0903 0.3231; 0.2976 0.0855 0.0719; 0.1244 0.8770 0.8709; 0.1307 0.8945 0.6233; 0.1157 0.8915 0.3761; 0.1443 0.8766 0.1334; 0.1981 0.6542 0.8212; 0.0727 0.6543 0.5744; 0.1844 0.6541 0.3245; 0.0752 0.6441 0.0766; 0.1250 0.3915 0.8737; 0.1351 0.3907 0.6244; 0.1182 0.3976 0.3752; 0.1326 0.3536 0.1209; 0.1660 0.1475 0.8401; 0.0651 0.1627 0.5573; 0.1798 0.1558 0.3151"}}, "notes_on_the_results": {"doubts": ["In every method the tetragonal cell has distorted with the cell's own period, and only 44 to 53% of the Hf and Zr that could have eight bonds keep them. That can halve its permittivity."]}, "run_times": ["one phase's search with PET-MAD, and its r²SCAN+rVV10 relaxations in our DFT code, 6 runs (94 atoms): 991 to 3,698 s each on 8 vCPUs (AMD EPYC, Intel Xeon).", "r²SCAN+rVV10 relaxations and responses to fields and strains, for 3 phases, in our DFT code (94 atoms): 4,493 s on 16 vCPUs (Intel Xeon).", "the phases relaxed again in r²SCAN, in our DFT code, with steps from PET-MAD (94 atoms): 273 s on 8 vCPUs (Intel Xeon).", "r²SCAN relaxations and responses to fields and strains, for 3 phases, in our DFT code (94 atoms): 1,698 s on 16 vCPUs (Intel Xeon).", "the phases relaxed again in PBEsol, in our DFT code, with steps from PET-MAD (94 atoms): 266 s on 8 vCPUs (Intel Xeon).", "PBEsol relaxations and responses to fields and strains, for 3 phases, in our DFT code (94 atoms): 5,128 s on 16 vCPUs (Intel Xeon).", "the phases relaxed again in LDA, in our DFT code, with steps from PET-MAD (94 atoms): 156 s on 8 vCPUs (Intel Xeon).", "LDA relaxations and responses to fields and strains, for 3 phases, in our DFT code (94 atoms): 776 s on 16 vCPUs (AMD EPYC).", "HSE06 relaxations and responses to fields and strains, for 3 phases, in our DFT code (94 atoms): 413 s on one H100."]}